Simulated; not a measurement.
{"formula": "Pr6Fe13Cd", "space_group": "I4/mcm", "property": "magnetic ground state among collinear orders", "method": {"name": "r²SCAN", "program": "our DFT code", "known_error": "On metals of V to Ni other than oxides and halides in our tests, it told rightly whether a magnet has a net moment or is an antiferromagnet in 82 of 96, made strong magnets' net moments 14% too large on average, and gave moments to 13 of 22 that have no magnetic order. Its competing phases and elements may have used any of our builds. Put on one zero, their energies agreed within 0.13 meV per atom in nine of ten, but about one magnetic run in fifty ended in another state."}, "notes": ["The moments are spins alone, and a site's is that within a sphere whose radius is about 0.4 of its atom's shortest bond.", "A label such as Pr1 counts that element's sites, in the structure's order.", "Moments that are too large can reverse the polarisation's sign, as they do in iron.", "Pr is calculated as trivalent, with its 4f electrons held in the core, so their moment and levels are left out. Its PAW file is pslibrary's, regenerated with an added f projector that was set by agreement with VASP.", "r²SCAN puts the magnetic metals Cr, Fe and Co too low in energy beside many of their compounds, so one that has been made can seem unstable, most of all where that element is among its competing phases.", "In our tests r²SCAN made most magnetic metals' net moments too large, a few by over half. A weak moment can be several times too large, and even a large one may not be real."], "caution": "Some of these results are doubtful; see the notes after them.", "structure": {"cell": {"a": 8.136, "c": 23.834}, "sites": [["Pr", "8f", 0, 0, 0.1073], ["Pr", "16l", 0.1608, 0.6608, 0.1861], ["Fe", "4d", 0, 0.5, 0], ["Fe", "16k", 0.0675, 0.2078, 0], ["Fe", "16l", 0.1137, 0.6137, 0.4094], ["Fe", "16l", 0.1777, 0.6777, 0.0572], ["Cd", "4a", 0, 0, 0.25]], "relaxed_in": "r²SCAN", "starting_structure": "a calculated one from the Materials Project"}, "values": {"magnetic_order_without_4f_moments": "ferromagnetic", "kind_of_order_is_decided_in_this_method": false, "net_moment_without_4f_moments_μB_per_formula_unit": 30.65, "magnetisation_without_4f_moments_T": 0.91, "site_moments_without_4f_moments_μB": {"Pr1": -0.34, "Pr2": -0.24, "Fe1": 2.51, "Fe2": 2.78, "Fe3": 2.9, "Fe4": 2.73, "Cd": 0.13}, "spin_polarisation_at_fermi_level_percent_without_4f_moments": -40, "list_of_orders": [{"order": "spins opposed in none of the Fe1–Fe2 pairs at 2.44 Å, none of the Fe2–Fe4 pairs at 2.49 Å, none of the Fe1–Fe3 pairs at 2.53 Å and all of the Fe3–Fe3 pairs at 7.82 Å", "energy_meV_per_magnetic_atom": -0.1}, {"order": "parallel spins", "energy_meV_per_magnetic_atom": 0}, {"order": "spins opposed in none of the Fe1–Fe2 pairs at 2.44 Å, all of the Fe2–Fe4 pairs at 2.49 Å, none of the Fe1–Fe3 pairs at 2.53 Å and none of the Fe3–Fe3 pairs at 7.82 Å", "energy_meV_per_magnetic_atom": 174}, {"order": "spins opposed in all of the Fe1–Fe2 pairs at 2.44 Å, none of the Fe2–Fe4 pairs at 2.49 Å, none of the Fe1–Fe3 pairs at 2.53 Å and none of the Fe3–Fe3 pairs at 7.82 Å", "energy_meV_per_magnetic_atom": 250}]}, "ground_state": {"method": "r²SCAN", "program": "our DFT code", "energy_above_hull_meV_per_atom": 37}, "notes_on_the_results": {"notes": ["By their coarse meshes of k-points, the list's energies can be several meV off.", "The polarisation is averaged over about 0.1 eV, and is negative since it favours the minority spin.", "The magnetic order is undecided, since the lowest states are too close to rank with confidence. One of them has opposed spins and no net moment, and the values are for another. The opposed moments on Pr are too small to count in the order's name, and over 0.5 μB they would make it ferrimagnetic.", "No state is clearly lower than this one, of those found from 35 collinear starts. The list's distances and energies, per Fe, are from rougher runs with fewer k-points, on the structure relaxed from parallel spins. With the two compared states relaxed and with the full k-points, the best other state lies 0.6 meV per Fe lower. That is so slight that parallel spins are shown by convention. The list leaves out further states, from +176 up."]}}